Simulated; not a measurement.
{"formula": "MgZn2F6", "space_group": "P4_2/mnm", "property": "surface energy and band edges", "of": {"face": "(0 0 1)", "termination": "ZnF2, with MgF2 at 1.53 Å beneath it as cut"}, "method": {"name": "r²SCAN on a slab, with HSE06 for the band edges that are marked so", "program": "dft", "known_error": "In our tests on ten faces, ionisation energies were on average 0.4 eV off in HSE06 and 0.8 in r²SCAN, and up to 1.1 and 1.7 too low (MgO), and seven faces' affinities 0.3 and 0.4 eV off on average, and up to 0.9 and 1.2; the surface energy is untested."}, "notes": ["The band edges are the crystal's own, and leave out the face's states in the gap.", "The cut breaks 18.3 Zn–F (2.04 Å) bonds per nm², for the two new faces together.", "The slab is bare and stoichiometric. A learned potential (PET-OMat) chose its cut and starting positions, from which r²SCAN relaxed it, with its middle held. A reconstruction may have been missed.", "The remaining notes are on the crystal's structure and ground state.", "The gap of a halide in r²SCAN is typically 25 to 35% too narrow, by our tests."], "values": {"surface_energy_J_per_m2": 0.85, "ionisation_energy_eV": 7.71, "electron_affinity_eV": 2.53, "ionisation_energy_hse06_eV": 8.98, "electron_affinity_hse06_eV": 2.01, "gap_at_face_eV": 4.92, "empty_surface_states_below_conduction_bottom_eV": 0.26, "tensile_surface_stress_averaged_over_directions_N_per_m": 0.7, "outer_atoms_move_out_from_slab_middle_A": {"F": 0.03, "Zn": -0.2}}, "structure": {"cell": {"a": 4.677, "c": 9.3}, "sites": [["Mg", "2a", 0, 0, 0], ["Zn", "4e", 0, 0, 0.3336], ["F", "4f", 0.2996, 0.2996, 0], ["F", "8j", 0.3046, 0.3046, 0.3365]], "relaxed_in": "r²SCAN", "starting_structure": "a calculated one from the Alexandria database", "slab": {"atoms": 54, "thickness_A": 27.9, "surface_cell": {"a": 4.68, "b": 4.68, "gamma": 90.0}}}, "ground_state": {"method": "r²SCAN", "program": "dft", "energy_above_hull_meV_per_atom": 2, "magnetic_order": "none"}, "run_times": {"this_property": ["The learned potential PET-OMat, first guess at the structure, which DFT may not use (18 atoms): 10 s on 4 vCPUs (Intel Xeon).", "The learned potential PET-OMat, screening and relaxations of candidate slabs, 3 runs (at most 128 atoms): from 55 s (1 face) to 6.7 min (13 faces) on 16 vCPUs (AMD EPYC), summing to 9.4 min.", "r²SCAN relaxation in a fixed cell, 6 runs (cell with vacuum): from 16 s (36 atoms, 16 k-points, 4 steps) to 68 s (108 atoms, 6 k-points, 5 steps) on 16 vCPUs, summing to 3.5 min.", "r²SCAN single point, 5 runs (cell with vacuum): from 12 s (54 atoms, 25 k-points) to 58 s (90 atoms, 15 k-points) on 16 vCPUs, summing to 2.9 min.", "r²SCAN single point, 7 runs: from 7 s (18 atoms, 75 k-points) to 45 s (72 atoms, 4 k-points, cell with vacuum) on 4 vCPUs (Intel Xeon), summing to 2.6 min.", "r²SCAN single point with band energies, 3 runs (cell with vacuum): from 40 s (54 atoms, 25 k-points, bands at 17 k-points) to 2.5 min (90 atoms, 15 k-points, bands at 18 k-points) on 16 vCPUs (Intel Xeon), summing to 5.1 min.", "r²SCAN single point with band energies, 2 runs (18 atoms, bands at 1 k-point): 8 s (32 k-points) and 9 s (75 k-points) on 4 vCPUs (Intel Xeon).", "HSE06 single point with band energies (18 atoms, 32 k-points, bands at 2 k-points): 15 s on 16 vCPUs (AMD EPYC).", "HSE06 single point, 3 runs (cell with vacuum): from 24 s (36 atoms, 9 k-points) to 2.0 min (72 atoms, 4 k-points) on 16 vCPUs, summing to 4.4 min.", "Together these used 7.0 vCPU-hours.", "These runs were for 3 cuts of its faces together."]}}